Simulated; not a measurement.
{"film": "amorphous In–Ga oxide (In:Ga = 3:1)", "defect": "one added H", "method": "Plane-wave PAW DFT in VASP 6.6.1, with the potentials In_d, Ga_d_GW, Zn, O and H, at 450 eV, in a periodic amorphous cell of about 72 metal atoms, made self-consistent at the one k-point (¼, ¼, ¼). Each run begins with a rough one in PBEsol, which in a charged cell gives a BRMIX warning, as it starts from neutral atoms. Every run is a single point at a structure that r²SCAN relaxed in our DFT code, in a cell that a learned potential had quenched. A defect's structure is a minimum from a search about one site. It needn't be the lowest there, nor its charge the stable one. The cell has one defect for about 100 O, and a uniform background cancels any charge. Its O are matched to the perfect film's by the least movement, which also names any vacant site, and a distance from the defect is from the nearest of that site and its H. r²SCAN and LAK are meta-GGAs, and HSE06 is a screened hybrid. A shift is a core electron's binding energy, as XPS sees it, less its element's mean in the perfect cell. An initial-state shift has no hole, and is that of the depth of r²SCAN's 1s level, for the metals too. A shift with the hole comes from the cost in total energy of taking an electron from one atom's O 1s, In 3d, Ga 2p or Zn 2p shell and out of the cell, while the valence electrons relax, without spin, and the atoms and the other core electrons are held. That cost less the 1s level's depth is set against its mean over eight O, or two atoms of that metal, drawn at random from the perfect cell, and the difference is added to the initial-state shift. A defect's cell is aligned with the perfect one on the levels of the half of the atoms that lie furthest from the defect. The atoms described are any hydroxyl's O, the nearest metal to any H on metal and, where electrons are trapped, the nearby metal or pair of metals whose spheres gain most s electrons in r²SCAN. Beside an H, those must also match the metals that hold the electrons in our DFT code. If that leaves no O or no metal, the most changed one is added, which is that within 4 Å whose 1s level the defect moves most, up or down. In, Ga and Zn count as bonded to O within 2.65, 2.35 and 2.5 Å, and to H within 2.45, 2.2 and 2.25, and H to O within 1.3.", "film's_making": "The film is modelled by 8 cubic, periodic and stoichiometric cells of 180 atoms, with no surface and no hydrogen of their own. A learned potential cooled each from a melt, at 10 K/ps from 1,900 to 700 K, at no pressure. r²SCAN relaxed the cells to zero pressure, though a cube keeps a shear stress of about 1 GPa, and aged them: it put a vacancy (neutral, and +2) or a proton at each O, or a hydride beside each metal atom, relaxed, undid that and relaxed again, and kept any form that was over 0.04 eV lower with no O–O or metal–metal bond. A wider search can still find lower ones. A sputtered or ALD film isn't made so, and its structure may differ.", "known_errors": "An initial-state shift can have the wrong sign beside a defect: in our first 450 or so defects, r²SCAN's hole added 0.4 to 1.0 eV at a hydroxyl, and took 0.3 to 1.0 eV from a metal with trapped electrons, 0.2 ± 0.1 from a hydride's metal and 0.1 ± 0.2 from an O beside a vacancy. Beside a charged defect that was alone, with no free carriers, the shifts would be roughly 0.2 eV higher for each positive charge and lower for each negative one, which can be 100% of them, and that isn't added. The few drawn atoms leave the zero of the shifts with a hole unsure by about 0.04 eV, or 8% of a shift of 0.5 eV. In five defects' cells, a cutoff of 600 eV or four k-points moved r²SCAN's shifts by at most 0.01 eV, or 2% of their mean size. Between gases, such shifts were within about 5% of those of PySCF with all electrons, though each metal had only two or three gases. No larger cell was tried, and no second code has repeated a film.", "lab_check": "Against hydroxyls' measured O 1s shifts in eight crystalline hydroxides and oxyhydroxides, r²SCAN's were 14% (0.16 eV) off on average, mostly too small, which passes our bar of 25%. LAK's and HSE06's were 12% off. In amorphous InGaZnO₄, ZnGa₂O₄ and ZnAl₂O₄, seven separations of O 1s from a metal's line, less the same in that metal's own oxide, were 92% (0.23 eV) off in r²SCAN, which misses that bar, though the sources themselves scatter by 0.1 to 0.3 eV. The shifts of metal–metal bonds in GaSe and InSe had the right sign and were 33% too small, but are too few for a test. No shift at a vacancy or a hydride was checked.", "series": "XPS shifts: added H atoms in amorphous In–Ga oxide (In:Ga = 3:1)", "cell": {"name": "cell 5, site 89", "atoms_with_no_defect": "In54 Ga18 O108", "side_Å": 13.21, "film's_density_g/cm³": 6.51}, "charge": "−1", "hydrogen_is": "H on metal", "atoms_within_4_Å_of_the_defect_or_described_below,_by_their_numbers_in_this_cell,_xyz_in_Å": "H 180: 0.00 0.00 0.00; In 23: 0.84 1.48 0.58; In 10: -1.33 -1.09 0.76; O 123: -0.59 2.27 -0.89; O 79: 0.36 -1.26 2.16; O 168: 0.73 -0.29 -2.44; O 135: -0.08 -2.60 -0.44; O 140: -2.30 -0.77 -1.14; O 125: 2.80 -0.79 -0.31; In 8: 1.68 -2.35 0.70; In 40: -0.52 -1.95 -2.35; In 44: -1.99 1.08 -2.15; O 148: 2.23 0.98 2.09; O 95: 2.18 2.16 -0.96; O 112: -0.22 2.50 2.03; O 89: -2.45 0.19 2.11; In 45: 2.75 0.32 -2.17; Ga 70: 1.60 -0.45 3.32; O 85: -2.04 -2.65 1.85; O 144: -3.27 2.14 -0.58; In 36: 0.77 3.03 -2.42", "about_this_form": ["This form came from a search for H on metal, which usually isn't the lowest at this charge: in r²SCAN a hydroxyl beside a metal–metal bond is often lower."], "atoms": [{"line": "O 1s of atom 79", "is": "the most changed O within 4 Å", "neighbours_(and_how_many_O_each_metal_has)": "Ga at 1.88 Å (6 O), In at 2.20 Å (5 O), In at 2.25 Å (6 O), In at 2.26 Å (6 O)", "from_the_defect_Å": 2.52, "in_the_perfect_film": "Ga at 2.10 Å (6 O), In at 2.12 Å (5 O), In at 2.19 Å (5 O), In at 2.28 Å (6 O)", "moved_from_there_Å": 0.96, "initial-state_shift_in_r²SCAN_eV": -0.5, "of_which_the_change_from_the_perfect_film_eV": -0.93, "shift_with_the_hole_eV": {"r²SCAN": -0.44, "LAK": -0.46, "HSE06": -0.47}}, {"line": "In 3d of atom 23", "is": "the nearest metal to an H on metal", "neighbours": "O at 2.07, 2.11, 2.16 and 2.20 Å; H at 1.79 Å; nearest metal In at 3.36 Å", "from_the_defect_Å": 1.79, "in_the_perfect_film": "O at 2.08, 2.12, 2.15, 2.17 and 2.19 Å; nearest metal Ga at 3.23 Å", "moved_from_there_Å": 0.17, "initial-state_shift_in_r²SCAN_eV": 0.08, "of_which_the_change_from_the_perfect_film_eV": -0.18, "shift_with_the_hole_eV": {"r²SCAN": -0.06, "LAK": -0.1, "HSE06": -0.06}}], "other_atoms_within_4_Å": {"columns": "the atom (and its neighbours), its distance from the defect in Å, its initial-state shift in r²SCAN, and the change in that from the perfect film, in eV", "rows": ["In 10 (5 O and 1 H, was 5 O) 1.88 -0.15 -0.27", "O 123 (In4) 2.51 -0.28 -0.29", "O 168 (In3) 2.56 -0.81 -0.05", "O 135 (In4) 2.64 0.04 -0.21", "O 140 (In4) 2.68 0.28 -0.17", "O 125 (In4) 2.93 -0.35 -0.17", "In 8 (6 O) 2.97 -0.25 -0.18", "In 40 (6 O) 3.09 -0.03 0.01", "In 44 (6 O) 3.12 0.30 0.07", "O 148 (In2Ga, was In3Ga) 3.21 -0.27 -0.20", "O 95 (In3Ga) 3.21 0.53 -0.02", "O 112 (In3) 3.23 -0.26 -0.17", "O 89 (In4) 3.24 0.41 -0.05", "In 45 (6 O) 3.52 -0.69 0.00", "Ga 70 (6 O) 3.71 -0.24 -0.51", "O 85 (In3) 3.82 -0.76 -0.35", "O 144 (In4) 3.95 -0.06 0.03", "In 36 (6 O) 3.96 -0.04 -0.10"]}, "initial-state_shifts_in_r²SCAN_of_the_cell's_108_O": {"mean_change_from_the_perfect_film_of_the_12_within_4_Å_eV": -0.21, "greatest_eV": {"here": 0.9, "at_the_same_sites_in_the_perfect_film": 0.96}, "number_over_+0.8_eV": {"here": 1, "at_the_same_sites_in_the_perfect_film": 1}}, "rough_addition_to_the_shifts_beside_the_defect_if_it_were_alone,_with_no_background_or_free_carriers,_as_a_point_charge_in_the_film's_calculated_static_permittivity_eV": -0.17, "mean_seconds_for_one_hole_on_16_vCPUs,_with_the_last_two_starting_from_r²SCAN's_orbitals": {"the start in PBEsol": 262, "r²SCAN": 422, "LAK": 646, "HSE06": 2545}, "run_times": ["r²SCAN ground state, with core levels and field gradients, in VASP, 2 runs (180 to 181 atoms): 562 to 784 s each on 16 vCPUs (AMD EPYC).", "single points with a core hole in r²SCAN, then LAK, then HSE06, in VASP, 2 runs (181 atoms): 3,848 to 3,906 s each on 16 vCPUs (AMD EPYC).", "LAK ground state, with core levels and field gradients, in VASP (181 atoms): 817 s on 16 vCPUs (AMD EPYC).", "HSE06 ground state, with core levels and field gradients, in VASP (181 atoms): 3,087 s on 16 vCPUs (Intel Xeon)."]}